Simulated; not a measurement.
{"formula": "LiSrNb2O6F", "space_group": "I-4m2", "property": "Bader charges", "method": {"name": "r²SCAN, with Bader's analysis of the density", "program": "our DFT code", "known_error": "In our tests on over 100 crystals, our DFT code's and VASP's mean charges of an element differed by 0.01 e in the median, and by about 0.3 e at most, in perchlorates, where our DFT code's match a calculation with all the electrons."}, "notes": ["Sites are numbered by element in the order of the structure's list, and are given only where an element's atoms differ by 0.05 e or more.", "A Bader charge is not an oxidation state: in a salt it's usually smaller, and in an alloy it also counts how the atoms share the space.", "Our own script averages the atoms' charges, and gives any maximum of the density on a bond between two like atoms of a non-metal or metalloid to those atoms.", "The remaining notes are on the crystal's structure and ground state.", "The gap in r²SCAN is typically 20 to 30% too narrow, by our tests."], "structure": {"cell": {"a": 3.827, "c": 20.312}, "sites": [["Li", "2a", 0, 0, 0], ["Sr", "2c", 0, 0.5, 0.25], ["Nb", "4f", 0, 0.5, 0.6307], ["O", "4e", 0, 0, 0.1553], ["O", "4e", 0, 0, 0.3429], ["O", "4f", 0, 0.5, 0.5437], ["F", "2d", 0, 0.5, 0.75]], "relaxed_in": "r²SCAN", "starting_structure": "a calculated one from the Materials Project"}, "values": {"mean_charges_e": {"Li": 0.92, "Sr": 1.68, "Nb": 2.83, "O": -1.23, "F": -0.86}, "charges_of_unlike_sites_e": {"O1": -1.28, "O2": -1.28, "O3": -1.15}, "mean_basin_volumes_Å3": {"Li": 3.7, "Sr": 15.3, "Nb": 9.6, "O": 16.4, "F": 11.4}}, "ground_state": {"method": "r²SCAN", "program": "our DFT code", "energy_above_hull_meV_per_atom": 41, "magnetic_order": "none"}, "run_times": {"this_property": ["Our DFT code, r²SCAN single point with Bader charges (11 atoms, 256 k-points): 20 s on 4 vCPUs (Intel Xeon)."]}}